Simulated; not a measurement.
{"formula": "La8Co2Ag3", "space_group": "C2/m", "property": "electric field gradients and quadrupole couplings", "method": {"name": "r²SCAN", "program": "dft", "known_error": "These runs use the DFT code's usual PAW data, as the ground state did."}, "notes": ["The gradients are for atoms at rest. Vzz is the tensor's principal value of largest size. A coupling is the size of eQVzz/h, for the isotope's tabulated quadrupole moment Q (Stone, IAEA, INDC(NDS)-0833, 2021). A site's number counts its element's sites in the structure's order.", "The gradients are those of the magnetic state, whose order, uneven filling of the orbitals or slight distortion can give a site a gradient or an asymmetry that the structure's symmetry forbids. Where it makes a site's atoms differ, the largest is given. An NQR line leaves out the hyperfine field of that order, which would split it.", "The remaining notes are on the crystal's structure and ground state.", "r²SCAN puts the magnetic metals Cr, Fe and Co too low in energy beside many of their compounds, so one that has been made can seem unstable, most of all where that element is among its competing phases."], "caution": "Some of these results are doubtful; see the notes after them.", "structure": {"cell": {"a": 15.589, "b": 7.454, "c": 6.735, "beta": 99.35}, "sites": [["La", "4i", 0.1887, 0, 0.3879], ["La", "4i", 0.4149, 0, 0.7078], ["La", "8j", 0.1453, 0.2437, 0.8665], ["Co", "4i", 0.2709, 0, 0.8243], ["Ag", "2a", 0, 0, 0], ["Ag", "4h", 0, 0.1787, 0.5]], "relaxed_in": "r²SCAN", "starting_structure": "a calculated one from the Alexandria database"}, "values": {"sites": {"La1": {"Vzz_1e21_V_per_m2": -4.75, "asymmetry": 0.53, "isotope": "139La", "quadrupole_coupling_size_MHz": 23.6, "highest_NQR_line_MHz": 4.92}, "La2": {"Vzz_1e21_V_per_m2": 7.7, "asymmetry": 0.33, "isotope": "139La", "quadrupole_coupling_size_MHz": 38.4, "highest_NQR_line_MHz": 8.13}, "La3": {"Vzz_1e21_V_per_m2": -5.91, "asymmetry": 0.85, "isotope": "139La", "quadrupole_coupling_size_MHz": 29.5, "highest_NQR_line_MHz": 5.83}, "Co": {"Vzz_1e21_V_per_m2": 9.11, "asymmetry": 0.3, "Vzz_axis": "towards a neighbouring La", "isotope": "59Co", "quadrupole_coupling_size_MHz": 92.5, "highest_NQR_line_MHz": 19.6}, "Ag1": {"Vzz_1e21_V_per_m2": 8.58, "asymmetry": 0.66}, "Ag2": {"Vzz_1e21_V_per_m2": 5.99, "asymmetry": 0.36}}}, "ground_state": {"method": "r²SCAN", "program": "dft", "energy_above_hull_meV_per_atom": 98, "magnetic_order": "ferromagnetic"}, "notes_on_the_results": {"notes": ["At La1, La2, La3, Ag1 and Ag2, a coarser mesh of k-points may change the gradient by up to a quarter, or by 0.04 × 10²¹ V/m² where it is small.", "Where the asymmetry is near 1, Vzz's sign and axis say little.", "The remaining notes are on the crystal's structure and ground state.", "DFT often gives a metal weak moments that the real one lacks, so this one's may not be real."]}, "run_times": {"this_property": ["r²SCAN single point with electric field gradients (13 atoms, 560 k-points, spin-polarised): 12 min on 16 vCPUs (Intel Xeon).", "r²SCAN single point with electric field gradients on a coarser k-mesh as a check (13 atoms, 256 k-points, spin-polarised): 5.8 min on 16 vCPUs (Intel Xeon).", "Together these used 4.7 vCPU-hours."]}}